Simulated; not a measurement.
{"formula": "Ga2GeTe", "space_group": "I-42d", "property": "surface energy and band edges", "of": {"face": "(0 0 1)", "terminations": ["2 Ga, with GeTe at 1.49 Å beneath it as cut", "GeTe, with 2 Ga at 1.48 Å beneath it as cut"]}, "method": {"name": "r²SCAN+rVV10 on a slab", "program": "dft"}, "notes": ["The cut breaks 5.7 Ga–Ge (2.43 Å) and 5.7 Ga–Te (2.73 Å) bonds per nm², for the two new faces together.", "The slab's two sides differ, so its energy and stress are their means, and any pair of numbers is in the order of the terminations.", "The slab is bare and stoichiometric. A learned potential (PET-OMat) chose its cut.", "The values leave out spin–orbit coupling.", "The remaining notes are on the crystal's structure and ground state.", "Without spin–orbit coupling, a narrow gap in r²SCAN+rVV10 of a compound of Sb, Te, Hg or Tl can be too wide as well as too narrow.", "With spin–orbit coupling a gap in r²SCAN+rVV10 is usually too narrow, so it needn't be nearer the real one than the gap without."], "caution": "Some of these results are doubtful; see the notes after them.", "values": {"mean_surface_energy_J_per_m2": null, "ionisation_energy_eV": null, "electron_affinity_eV": null}, "structure": {"cell": {"a": 5.934, "c": 11.879}, "sites": [["Ga", "8d", 0.2056, 0.25, 0.125], ["Ge", "4a", 0, 0, 0], ["Te", "4b", 0, 0, 0.5]], "relaxed_in": "r²SCAN+rVV10", "starting_structure": "a calculated one from the Alexandria database", "slab": {"atoms": 64, "thickness_A": 23.8, "surface_cell": {"a": 8.39, "b": 8.39, "gamma": 90.0}}}, "ground_state": {"method": "r²SCAN+rVV10", "program": "dft", "energy_above_hull_meV_per_atom": 0, "magnetic_order": "none"}, "notes_on_the_results": {"notes": ["As cut, the slab has an electric field inside, from a polar cut or from charge that passes between its sides, and it wasn't relaxed. Another termination of this face needn't have one. Such a field tilts a slab's levels, and makes its energy depend on its thickness. So its figures are unreliable, and none is given as a value."], "on_the_method": {"known_error": "None applies, since it gives no value."}}, "run_times": {"this_property": ["The learned potential PET-OMat, first guess at the structure, which DFT may not use (8 atoms): 7 s on 4 vCPUs (AMD EPYC).", "The learned potential PET-OMat, screening and relaxations of candidate slabs, 3 runs (at most 128 atoms): from 66 s (1 face) to 3.3 min (13 faces) on 16 vCPUs, summing to 6.4 min.", "r²SCAN+rVV10 relaxation in a fixed cell (24 atoms, 16 k-points, cell with vacuum, 5 steps): 3.3 min on 4 vCPUs (Intel Xeon Platinum 8259CL).", "r²SCAN+rVV10 relaxation in a fixed cell, 8 runs (cell with vacuum): from 39 s (24 atoms, 16 k-points, 4 steps) to 4.3 min (64 atoms, 20 k-points, 6 steps) on 16 vCPUs (AMD EPYC), summing to 15 min.", "r²SCAN+rVV10 single point, 8 runs: from 12 s (8 atoms, 144 k-points) to 2.9 min (8 atoms, 1,040 k-points) on 4 vCPUs, summing to 6.7 min.", "r²SCAN+rVV10 single point, 19 runs: from 15 s (16 atoms, 96 k-points) to 7.7 min (64 atoms, 40 k-points, cell with vacuum) on 16 vCPUs, summing to 31 min.", "r²SCAN+rVV10 single point with band energies, 3 runs (cell with vacuum): from 59 s (32 atoms, 25 k-points, bands at 28 k-points) to 2.7 min (64 atoms, 15 k-points, bands at 18 k-points) on 16 vCPUs (AMD EPYC), summing to 5.2 min.", "r²SCAN+rVV10 single point with band energies, 2 runs (8 atoms, bands at 1 k-point): 9 s (75 k-points) and 11 s (5×5×5 k-mesh) on 4 vCPUs (AMD EPYC).", "HSE06 single point with band energies (8 atoms, 75 k-points, bands at 3 k-points): 60 s on 16 vCPUs (Intel Xeon).", "HSE06 single point, 2 runs (24 atoms, 9 k-points, cell with vacuum): 6.3 min each on 16 vCPUs (AMD EPYC).", "HSE06 single point, 2 runs (48 atoms, 6 k-points, cell with vacuum): 36 to 42 min each on 32 vCPUs (AMD EPYC).", "Together these used 61 vCPU-hours.", "These runs were for 6 cuts of its faces together."]}}